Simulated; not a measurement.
{"formula": "KAg2PS4", "space_group": "I-42m", "property": "large polarons", "method": {"name": "r²SCAN, by Fröhlich's model and Feynman's solution of it, from the band masses, the Born charges and the vibrations at Γ", "program": "dft", "known_error": "In our tests on six simple semiconductors and halides, the electrons' coupling lay within 20% of the value that follows from measurements in five (listed by Devreese, arXiv:cond-mat/0004497) and was half of it in CuCl (whose measured phonon we took from memory), and holes, edges of d or f bands and compounds of Pb, Bi or Po weren't tested."}, "notes": ["Masses are in electron masses, at the polar phonons' energy from each band edge, and α is the Fröhlich coupling. The model leaves out short-range forces, which can trap a carrier whatever its α.", "Here k is in the reciprocal vectors of the cell that is given.", "The remaining notes are on the crystal's structure and ground state.", "r²SCAN puts Cu's and Ag's filled d levels too high, so such a compound's gap is typically 0.6 to 1.1 eV too narrow, and can close."], "values": {"electron_frohlich_coupling": 1.1, "electron_polaron_binding_meV": 25, "electron_polaron_mass_m_e": 0.31, "hole_frohlich_coupling": 1.63, "hole_polaron_binding_meV": 37, "hole_polaron_mass_m_e": 0.78, "mean_longitudinal_polar_phonon_meV": 22}, "structure": {"cell": {"a": 6.632, "c": 8.247}, "sites": [["K", "2a", 0, 0, 0], ["Ag", "4d", 0, 0.5, 0.25], ["P", "2b", 0, 0, 0.5], ["S", "8i", 0.1813, 0.1813, 0.3601]], "relaxed_in": "r²SCAN", "starting_structure": "a measured one from the Crystallography Open Database"}, "ground_state": {"method": "r²SCAN", "program": "dft", "energy_above_hull_meV_per_atom": 0, "magnetic_order": "none"}, "notes_on_the_results": {"notes": ["ε∞ is 5.35 and ε₀ is 9.36, and 1/ε∞ − 1/ε₀, as a mean over directions, is 0.0801. The longitudinal polar modes that screen most lie between 8 and 68 meV. One mean stands for them only roughly.", "Electrons, at Γ: the conductivity mass is 0.26, and α uses ⟨√m⟩² = 0.26. Summed over the polar modes, α is 1.10, and with a mean phonon of 22 meV the length √(ħ/2mω) is 25.9 Å. The polaron is bound by 24.5 meV, and its mass is 0.31.", "Holes, at the zone-boundary point k = (0, 0, 1): the conductivity mass is 0.57, and α uses ⟨√m⟩² = 0.57. Summed over the polar modes, α is 1.63, and with a mean phonon of 22 meV the length √(ħ/2mω) is 17.4 Å. The polaron is bound by 36.6 meV, and its mass is 0.78."]}, "run_times": {"this_property": ["r²SCAN DFPT Γ-point phonons, permittivity and Born charges with their ground state (8 atoms, 5×5×5 k-mesh, further k-points of its own for the field's response): 24 s on 16 vCPUs (AMD EPYC).", "r²SCAN single point with band energies, 2 runs (8 atoms, 75 k-points, bands at 49 k-points): 15 to 16 s each on 4 vCPUs (AMD EPYC).", "Together these used 8.5 vCPU-minutes."]}}